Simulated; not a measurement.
{"formula": "FrUCl6", "space_group": "R-3m", "property": "Bader charges", "method": {"name": "r²SCAN+U (U = 1 eV on uranium), with Bader's analysis of the density", "program": "our DFT code", "known_error": "In our tests on over 100 crystals, our DFT code's and VASP's mean charges of an element differed by 0.01 e in the median, and by about 0.3 e at most, in perchlorates, where our DFT code's match a calculation with all the electrons."}, "notes": ["A Bader charge is not an oxidation state: in a salt it's usually smaller, and in an alloy it also counts how the atoms share the space.", "Our own script averages the atoms' charges, and gives any maximum of the density on a bond between two like atoms of a non-metal or metalloid to those atoms.", "The values leave out spin–orbit coupling.", "The remaining notes are on the crystal's structure and ground state.", "Nearly all the compounds of Fr from which the hull is built are copies of like elements' compounds, so a missing competing phase is likelier than usual.", "The ground state's moments on uranium are the spins alone, without the orbital moments that spin–orbit coupling brings. The real moments on uranium, and their order, may be quite different, or they may vanish.", "In our tests on UO₂, CeO₂ and CeF₃, the gap in r²SCAN+U was about 1 to 3 eV too narrow (against the measured gaps in Chen and Kaltsoyannis, J. Phys. Chem. C 126, 11426, 2022; Lukens et al., Chemical Science, 2023; and Itoh et al., Journal of Luminescence, 2009).", "With spin–orbit coupling a gap in r²SCAN+U is usually too narrow, so it needn't be nearer the real one than the gap without.", "r²SCAN+U can choose the wrong magnetic order, or give one to a crystal that really has none."], "caution": "The crystal's structure or ground state is in some doubt; see the notes after the results.", "structure": {"cell": {"a": 10.117, "c": 9.413}, "sites": [["Fr", "3a", 0, 0, 0], ["U", "3b", 0, 0, 0.5], ["Cl", "18h", 0.1169, 0.8831, 0.6584]], "relaxed_in": "r²SCAN+U (U = 1 eV on uranium)", "starting_structure": "a guess, made by putting other elements into another crystal's structure, with its cell estimated from like compounds, by learned potentials and a fit to DFT's volumes"}, "values": {"mean_charges_e": {"Fr": 0.92, "U": 2.54, "Cl": -0.58}, "mean_basin_volumes_Å3": {"Fr": 44.0, "U": 17.3, "Cl": 35.5}}, "ground_state": {"method": "r²SCAN+U", "program": "our DFT code", "energy_above_hull_meV_per_atom": 0, "magnetic_order": "antiferromagnetic", "kind_of_order_is_decided_in_this_method": false}, "notes_on_the_results": {"notes": ["The remaining notes are on the crystal's structure and ground state.", "The magnetic order is undecided, since the lowest states are too close to rank with confidence.", "The gap depends on the order: in r²SCAN+U and on the same k-points, another state, with a net moment of 1.0 μB per formula unit, has a gap that is 0.05 eV narrower."]}, "run_times": {"this_property": ["Our DFT code, r²SCAN+U single point with Bader charges (16 atoms, 80 k-points, spin-polarised): 53 s on 16 vCPUs (Intel Xeon)."]}}